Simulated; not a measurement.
{"formula": "CrP4", "space_group": "C2/c", "property": "sound speeds, the Debye temperature, and rough estimates of the thermal conductivity", "method": {"name": "Christoffel's equation for sound, starting from the crystal as relaxed in vdW-DF3-opt2", "program": "VASP 6.6.1", "run_in": "vdW-DF3-opt2", "by_quantity": ["Debye temperature, longitudinal speed of sound, transverse speed of sound: vdW-DF3-opt2, from the elastic constants"], "in_general": "The elastic constants, from strained cells in the ground state's own method, give the speeds and the Debye temperature. Cahill's model gives the conductivity of a glass, and Slack's formula a rough one for the crystal, with no scattering calculated and the anharmonicity guessed from Poisson's ratio. In our test on 51 measured crystals, with r²SCAN's elastic constants, Slack's was typically off by a factor of 2.6, either way. The ground state's own program gives the stresses. Our own scripts fit the elastic constants to them, and apply the published formulas."}, "structure": {"cell": {"a": 5.19, "b": 10.72, "c": 5.688, "beta": 110.3}, "sites": [["Cr", "4e", 0, 0.0595, 0.25], ["P", "8f", 0.2269, 0.2825, 0.8085], ["P", "8f", 0.228, 0.4106, 0.3244]], "relaxed_in": "vdW-DF3-opt2", "starting_structure": "a calculated one from the Materials Project"}, "values": {"longitudinal_sound_speed_of_a_polycrystal_in_km/s": 8.26, "shear_sound_speed_of_a_polycrystal_in_km/s": 5.13, "Debye_mean_of_the_sound_speeds_in_km/s": 5.58, "highest_sound_speed_in_any_direction_in_km/s": 9.52, "lowest_sound_speed_in_any_direction_in_km/s": 4.15, "acoustic_impedance_of_a_polycrystal_in_MRayl": 32.5, "Debye_temperature_from_the_elastic_constants_in_K": 676, "least_lattice_thermal_conductivity_at_300_K_by_Cahill's_model_in_W/(m_K)": 1.3, "lattice_thermal_conductivity_at_300_K_by_Slack's_formula_in_W/(m_K)": null}, "notes_on_the_results": {"notes": ["Sound, from the elastic constants by VASP's vdW-DF3-opt2: in a polycrystal 8.26 km/s lengthwise and 5.13 in shear, from a bulk modulus of 130 GPa, a shear modulus of 104 GPa and a density of 3.94 g/cm³. Its acoustic impedance is 32.5 MRayl.", "The three waves' speeds in km/s are 9.02, 6.31 and 4.62 along a; 8.68, 6.31 and 4.15 along b; 7.52, 5.01 and 4.47 along c. Over all directions they range from 4.15 to 9.52.", "Debye temperature: 676 K, from a mean speed of 5.58 km/s, which is over the single crystal's directions and weights the slowest waves most.", "Cahill's model gives 1.30 W/(m K) at 300 K for the conductivity that its lattice would have as a glass, which is roughly the least that it could have.", "In vdW-DF3-opt2 it is a metal, whose electrons carry and scatter heat, so Slack's estimate is left out."]}, "run_times": {"this_calculation": ["The learned potential PET-OMat, finite-difference Hessian to precondition DFT's relaxation, 8 runs (10 atoms): 10 to 11 s each on 4 vCPUs (AMD EPYC), summing to 83 s.", "VASP, vdW-DF3-opt2 relaxation in a fixed cell for the elastic constants, 8 runs (10 atoms, 1,210 k-points): from 9.0 min (3 steps) to 44 min (6 steps) on 16 vCPUs, summing to 3.2 h.", "Together these used 51 vCPU-hours."]}}